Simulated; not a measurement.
{"material": "YGa₂ on GaAs(110)", "family": "metallic compounds on III–V and II–VI semiconductors", "design": {"semiconductor": "GaAs", "face": "(110)", "contact": "YGa2"}, "name": "YGa₂ on GaAs(110)", "semiconductor": "GaAs", "semiconductor_face": "(110)", "contact": "YGa2", "contact_structure": "relaxed from COD 1523117", "contact_space_group": "P6/mmm", "spin": "none, so any magnetic order is left out", "terminating_element": null, "segregated_element": null, "method": "Periodic cells of alternating semiconductor and contact, each with two interfaces and its own orientation of the contact, which takes the strain. The learned potential PET-MAD chose each cell's endings and arrangement. Our DFT code then relaxed all but the semiconductor's middle in r²SCAN (PAW, 480 eV). A barrier joins r²SCAN's Fermi level to the bulk's HSE06 band edges through the electrostatic potential in that middle, with spin–orbit coupling in the valence edge. It and the interface energy are means of the cell's two interfaces. The interface energy is against the bulk semiconductor and the strained contact, whose strain energy is the learned potential's, at the chemical potentials given, which are in the middle of any range that is left free, and against the pure element for any added atoms. That with no reservoir has each cell at the potentials that favour it least, of those that the two crystals allow. A relaxation has settled once its forces are under 0.12 eV/Å and the next step promises under 0.03 eV, or once they are under 0.35 eV/Å and two steps have gained under 0.03 eV.", "check_against_measurements": {"summary": "This method failed its comparison with measurements on such contacts. Against 47 published barriers of cleanly laid contacts on III–V crystals, nearly all pure metals and two on an antimony-covered face, it was 0.30 eV off (root mean square), and 0.19 eV too low on average. The difference between two contacts on one crystal was 0.22 eV off, which is worse than the 0.17 eV of predicting none, though the difference between two semiconductors under one metal did beat that. These compounds, the ordered alloys and interface energies are unchecked. So these values are this method's, and aren't known to be a real contact's.", "properties": {}}, "notes": ["arsenic's chemical potential is against its layers as r²SCAN relaxed them, which lie much further apart than in grey arsenic", "every interface is clean and at 0 K; the search lets the outer 3 to 4 Å of each crystal mix, which for a reactive metal can take up most or all of the contact, as that may be only 11 Å thick", "the search is short and can miss the lowest arrangement, and the barriers have no image lowering or band bending", "the k-mesh is shifted to leave out the zone's centre, so states at a band's very edge aren't sampled; a negative barrier means that the Fermi level lies in the band, and its size is rough", "VASP supplied the band edges' small steps from the k-mesh to the true extrema, and the spin–orbit shift"], "caution": "Some of these results are doubtful; see the notes after them.", "electron_barrier_eV": 0.48, "hole_barrier_eV": 0.74, "hse06_band_gap_eV": 1.23, "interface_energy_J_per_m2": 0.51, "interface_energy_with_no_reservoir_J_per_m2": 1.08, "values_are": "means over the cells", "cells_without_a_result": 0, "barrier_standard_error_eV": 0.12, "barrier_standard_error_is": "from the difference between a cell's two interfaces", "chemical_potentials_against_the_elements_eV": {"Ga": -0.45, "As": -0.45, "Y": -1.45}, "cells": [{"contact_face": "(10-11)", "contact_strains_percent": [3.2, -4.0], "area_angstrom2": 90.9, "formula": "As51Ga85Y25", "electron_barrier_eV": 0.47, "hole_barrier_eV": 0.75, "interface_energy_J_per_m2": 0.36, "rough_electron_barriers_at_the_semiconductors_upper_and_lower_faces_from_the_field_in_its_middle_eV": [0.2, 0.75], "k_mesh": [4, 2, 1], "largest_force_eV_per_angstrom": 0.09, "relaxation_settled": true, "thickest_mixed_layer_angstrom": 2.4, "contact_atoms": 63, "contact_atoms_over_3.6_angstrom_from_the_semiconductors": 37, "structure_from_the_learned_potential": {"lattice_angstrom": [[8.019, 0.0, 0.0], [0.0, 11.341, 0.0], [-1.654, 0.843, 39.38]], "species": ["Ga", "Ga", "Ga", "Ga", "Y", "Y", "Y", "Y", "Ga", "Ga", "Ga", "Ga", "Ga", "Ga", "Ga", "Y", "Y", "As", "As", "Y", "Y", "As", "As", "Ga", "Ga", "As", "As", "As", "As", "Ga", "Ga", "Ga", "Ga", "Ga", "Ga", "Ga", "Ga", "As", "As", "As", "As", "Ga", "As", "Ga", "As", "Ga", "As", "Ga", "As", "Ga", "As", "Ga", "As", "Ga", "As", "Ga", "As", "Ga", "As", "Ga", "As", "Ga", "As", "Ga", "As", "Ga", "As", "Ga", "As", "Ga", "As", "Ga", "As", "Ga", "As", "Ga", "As", "Ga", "As", "Ga", "As", "Ga", "As", "Ga", "As", "Ga", "As", "Ga", "As", "Ga", "As", "Ga", "As", "Ga", "As", "Ga", "As", "As", "As", "As", "Ga", "As", "Ga", "Ga", "Ga", "Ga", "Ga", "Ga", "As", "As", "Ga", "As", "As", "Y", "Ga", "As", "As", "Y", "Ga", "Y", "Y", "Y", "Ga", "Ga", "As", "Ga", "Ga", "Ga", "Ga", "Y", "Y", "Y", "Y", "Ga", "Ga", "Ga", "Ga", "Ga", "Ga", "Ga", "Ga", "Y", "Y", "Y", "Y", "Ga", "Ga", "Ga", "Ga", "Ga", "Ga", "Ga", "Ga", "Y", "Y", "Y", "Y", "Ga", "Ga", "Ga", "Ga"], "cartesian_positions_angstrom": [[6.124, 7.214, -16.125], [1.893, 7.21, -16.131], [0.003, 1.513, -15.968], [4.006, 1.485, -15.959], [6.02, 10.532, -15.928], [1.999, 10.526, -15.931], [4.009, 4.967, -15.67], [0.001, 4.926, -15.672], [4.008, 8.186, -15.607], [6.007, 2.753, -15.443], [2.014, 2.757, -15.437], [8.02, 8.432, -15.188], [4.011, 9.656, -13.747], [2.041, 3.724, -13.181], [5.986, 3.72, -13.184], [1.971, 7.417, -13.082], [6.056, 7.42, -13.078], [6.119, 10.638, -13.078], [1.906, 10.641, -13.078], [0.003, 1.474, -12.669], [4.013, 1.377, -12.603], [8.021, 5.047, -12.503], [4.014, 5.087, -12.472], [8.023, 9.379, -11.765], [3.997, 9.133, -11.265], [2.013, 1.394, -10.17], [6.012, 1.393, -10.171], [5.953, 7.253, -10.114], [2.067, 7.248, -10.113], [8.016, 5.84, -10.045], [8.023, 11.182, -10.005], [4.011, 5.746, -9.953], [4.012, 11.209, -9.891], [6.029, 2.778, -8.117], [1.994, 2.779, -8.117], [6.029, 8.509, -7.992], [1.998, 8.508, -7.993], [0.001, 4.261, -8.113], [4.012, 4.203, -8.059], [8.024, 9.908, -7.953], [4.014, 9.886, -7.891], [0.0, 0.0, -6.015], [6.015, 7.088, -6.015], [0.0, 5.671, -6.015], [6.015, 1.418, -6.015], [4.01, 0.0, -6.015], [2.005, 7.088, -6.015], [4.01, 5.671, -6.015], [2.005, 1.418, -6.015], [2.005, 2.835, -4.01], [0.0, 9.924, -4.01], [2.005, 8.506, -4.01], [0.0, 4.253, -4.01], [6.015, 2.835, -4.01], [4.01, 9.924, -4.01], [6.015, 8.506, -4.01], [4.01, 4.253, -4.01], [4.01, 5.671, -2.005], [2.005, 1.418, -2.005], [4.01, 11.341, -2.005], [2.005, 7.088, -2.005], [8.019, 5.671, -2.005], [6.015, 1.418, -2.005], [8.019, 11.341, -2.005], [6.015, 7.088, -2.005], [6.015, 8.506, 0.0], [4.01, 4.253, 0.0], [6.015, 2.835, 0.0], [4.01, 9.924, 0.0], [2.005, 8.506, 0.0], [0.0, 4.253, 0.0], [2.005, 2.835, 0.0], [0.0, 9.924, 0.0], [0.0, 0.0, 2.005], [6.015, 7.088, 2.005], [0.0, 5.671, 2.005], [6.015, 1.418, 2.005], [4.01, 0.0, 2.005], [2.005, 7.088, 2.005], [4.01, 5.671, 2.005], [2.005, 1.418, 2.005], [2.005, 2.835, 4.01], [0.0, 9.924, 4.01], [2.005, 8.506, 4.01], [0.0, 4.253, 4.01], [6.015, 2.835, 4.01], [4.01, 9.924, 4.01], [6.015, 8.506, 4.01], [4.01, 4.253, 4.01], [4.01, 5.671, 6.015], [2.005, 1.418, 6.015], [4.01, 0.0, 6.015], [2.005, 7.088, 6.015], [0.0, 5.671, 6.015], [6.015, 1.418, 6.015], [0.0, 0.0, 6.015], [6.015, 7.088, 6.015], [-0.002, 4.19, 7.981], [0.032, 9.899, 7.978], [3.942, 9.904, 7.988], [5.983, 8.59, 7.924], [4.048, 4.296, 8.168], [2.076, 2.813, 8.033], [1.977, 8.4, 8.059], [6.009, 2.786, 8.061], [7.577, 5.671, 9.889], [4.145, 11.284, 9.953], [0.082, 11.283, 9.942], [5.94, 7.395, 9.991], [1.81, 7.053, 10.104], [4.1, 5.869, 10.228], [6.114, 1.434, 10.167], [2.113, 1.473, 10.219], [1.796, 4.29, 11.011], [6.854, 4.14, 11.885], [4.244, 9.87, 12.023], [0.272, 9.864, 12.034], [4.382, 1.786, 12.559], [4.369, 4.799, 12.688], [0.184, 1.536, 12.579], [6.465, 7.537, 12.807], [2.311, 7.67, 12.839], [6.282, 10.464, 13.394], [2.302, 10.555, 13.429], [0.548, 5.179, 13.436], [4.374, 6.622, 14.613], [2.309, 1.328, 14.6], [6.302, 1.152, 14.746], [0.37, 7.026, 15.023], [6.376, 4.215, 15.211], [2.425, 4.23, 15.344], [4.333, 9.809, 15.489], [0.317, 9.943, 15.526], [0.33, 1.629, 15.929], [4.291, 1.583, 15.95], [6.255, 7.145, 16.073], [2.496, 7.189, 16.08], [4.375, 3.415, 17.549], [0.35, 3.476, 17.503], [6.328, 9.042, 17.607], [2.37, 9.077, 17.618], [6.352, 0.908, 18.088], [2.328, 0.908, 18.113], [0.359, 6.574, 18.178], [4.362, 6.563, 18.254], [6.373, 4.077, 18.641], [2.36, 4.072, 18.647], [0.327, 9.723, 18.671], [4.361, 9.78, 18.707], [4.357, 11.444, 20.415], [0.348, 11.409, 20.396], [6.364, 5.646, 20.476], [2.353, 5.651, 20.491], [6.358, 8.994, 20.923], [2.353, 8.959, 20.835], [0.35, 3.327, 20.89], [4.363, 3.321, 20.889], [6.371, 1.074, 21.28], [2.345, 1.085, 21.267], [0.342, 6.635, 21.294], [4.365, 6.619, 21.322]]}, "structure_relaxed_in_r2scan": {"lattice_angstrom": [[8.019, 0.0, 0.0], [0.0, 11.341, 0.0], [-1.658, 0.985, 39.389]], "species": ["Ga", "Ga", "Ga", "Ga", "Y", "Y", "Y", "Y", "Ga", "Ga", "Ga", "Ga", "Ga", "Ga", "Ga", "Y", "Y", "As", "As", "Y", "Y", "As", "As", "Ga", "Ga", "As", "As", "As", "As", "Ga", "Ga", "Ga", "Ga", "Ga", "Ga", "Ga", "Ga", "As", "As", "As", "As", "Ga", "As", "Ga", "As", "Ga", "As", "Ga", "As", "Ga", "As", "Ga", "As", "Ga", "As", "Ga", "As", "Ga", "As", "Ga", "As", "Ga", "As", "Ga", "As", "Ga", "As", "Ga", "As", "Ga", "As", "Ga", "As", "Ga", "As", "Ga", "As", "Ga", "As", "Ga", "As", "Ga", "As", "Ga", "As", "Ga", "As", "Ga", "As", "Ga", "As", "Ga", "As", "Ga", "As", "Ga", "As", "As", "As", "As", "Ga", "As", "Ga", "Ga", "Ga", "Ga", "Ga", "Ga", "As", "As", "Ga", "As", "As", "Y", "Ga", "As", "As", "Y", "Ga", "Y", "Y", "Y", "Ga", "Ga", "As", "Ga", "Ga", "Ga", "Ga", "Y", "Y", "Y", "Y", "Ga", "Ga", "Ga", "Ga", "Ga", "Ga", "Ga", "Ga", "Y", "Y", "Y", "Y", "Ga", "Ga", "Ga", "Ga", "Ga", "Ga", "Ga", "Ga", "Y", "Y", "Y", "Y", "Ga", "Ga", "Ga", "Ga"], "cartesian_positions_angstrom": [[6.103, 7.22, -16.21], [1.903, 7.212, -16.2], [-0.004, 1.52, -16.035], [4.002, 1.429, -15.981], [6.055, 10.47, -15.916], [1.956, 10.466, -15.923], [4.006, 4.897, -15.753], [-0.007, 4.871, -15.735], [4.003, 8.064, -15.513], [5.995, 2.655, -15.407], [2.013, 2.663, -15.414], [8.012, 8.268, -15.196], [4.0, 9.765, -13.884], [2.019, 3.851, -13.283], [5.986, 3.857, -13.288], [1.977, 7.444, -13.084], [6.032, 7.446, -13.09], [6.088, 10.643, -13.031], [1.911, 10.645, -13.038], [-0.007, 1.499, -12.663], [4.003, 1.427, -12.588], [8.013, 5.02, -12.441], [4.003, 5.067, -12.436], [8.012, 9.395, -11.748], [4.008, 9.25, -11.369], [2.011, 1.416, -10.178], [5.997, 1.418, -10.174], [5.975, 7.223, -10.108], [2.035, 7.226, -10.108], [8.015, 5.805, -9.977], [8.012, 11.209, -10.009], [4.004, 5.757, -9.93], [4.005, 11.226, -9.89], [6.014, 2.782, -8.114], [1.999, 2.781, -8.115], [6.021, 8.503, -8.013], [1.993, 8.504, -8.012], [-0.002, 4.234, -8.062], [4.006, 4.21, -8.032], [8.017, 9.917, -7.958], [4.007, 9.891, -7.892], [0.0, 0.0, -6.015], [6.015, 7.088, -6.015], [0.0, 5.671, -6.015], [6.015, 1.418, -6.015], [4.01, 0.0, -6.015], [2.005, 7.088, -6.015], [4.01, 5.671, -6.015], [2.005, 1.418, -6.015], [2.005, 2.835, -4.01], [0.0, 9.924, -4.01], [2.005, 8.506, -4.01], [0.0, 4.253, -4.01], [6.015, 2.835, -4.01], [4.01, 9.924, -4.01], [6.015, 8.506, -4.01], [4.01, 4.253, -4.01], [4.01, 5.671, -2.005], [2.005, 1.418, -2.005], [4.01, 11.341, -2.005], [2.005, 7.088, -2.005], [8.019, 5.671, -2.005], [6.015, 1.418, -2.005], [8.019, 11.341, -2.005], [6.015, 7.088, -2.005], [6.015, 8.506, 0.0], [4.01, 4.253, 0.0], [6.015, 2.835, 0.0], [4.01, 9.924, 0.0], [2.005, 8.506, 0.0], [0.0, 4.253, 0.0], [2.005, 2.835, 0.0], [0.0, 9.924, 0.0], [0.0, 0.0, 2.005], [6.015, 7.088, 2.005], [0.0, 5.671, 2.005], [6.015, 1.418, 2.005], [4.01, 0.0, 2.005], [2.005, 7.088, 2.005], [4.01, 5.671, 2.005], [2.005, 1.418, 2.005], [2.005, 2.835, 4.01], [0.0, 9.924, 4.01], [2.005, 8.506, 4.01], [0.0, 4.253, 4.01], [6.015, 2.835, 4.01], [4.01, 9.924, 4.01], [6.015, 8.506, 4.01], [4.01, 4.253, 4.01], [4.01, 5.671, 6.015], [2.005, 1.418, 6.015], [4.01, 0.0, 6.015], [2.005, 7.088, 6.015], [0.0, 5.671, 6.015], [6.015, 1.418, 6.015], [0.0, 0.0, 6.015], [6.015, 7.088, 6.015], [0.005, 4.195, 7.99], [0.031, 9.913, 7.981], [3.938, 9.901, 7.977], [5.986, 8.598, 7.92], [4.04, 4.294, 8.156], [2.076, 2.797, 8.033], [1.971, 8.408, 8.054], [6.01, 2.783, 8.083], [7.593, 5.677, 9.917], [4.159, 11.247, 9.97], [0.078, 11.278, 9.97], [5.951, 7.39, 9.969], [1.821, 7.039, 10.059], [4.092, 5.886, 10.222], [6.1, 1.428, 10.171], [2.126, 1.449, 10.198], [1.8, 4.232, 10.986], [6.802, 4.112, 11.862], [4.266, 9.827, 12.038], [0.27, 9.84, 12.049], [4.355, 1.738, 12.596], [4.361, 4.794, 12.684], [0.202, 1.541, 12.628], [6.43, 7.5, 12.792], [2.31, 7.632, 12.826], [6.286, 10.468, 13.383], [2.301, 10.518, 13.407], [0.524, 5.085, 13.387], [4.37, 6.535, 14.66], [2.312, 1.23, 14.685], [6.312, 1.127, 14.784], [0.364, 6.898, 15.011], [6.388, 4.226, 15.282], [2.403, 4.219, 15.336], [4.326, 9.867, 15.499], [0.313, 9.891, 15.49], [0.324, 1.606, 15.949], [4.306, 1.628, 15.941], [6.258, 7.265, 15.987], [2.475, 7.279, 15.994], [4.364, 3.368, 17.622], [0.343, 3.394, 17.581], [6.336, 9.008, 17.678], [2.359, 9.006, 17.689], [6.346, 0.959, 18.139], [2.332, 0.962, 18.151], [0.346, 6.634, 18.175], [4.359, 6.616, 18.216], [6.367, 4.213, 18.57], [2.349, 4.24, 18.534], [0.332, 9.876, 18.598], [4.353, 9.903, 18.626], [4.346, 11.409, 20.492], [0.347, 11.402, 20.473], [6.358, 5.738, 20.449], [2.345, 5.71, 20.46], [6.354, 9.033, 20.87], [2.345, 9.001, 20.838], [0.339, 3.395, 20.871], [4.354, 3.396, 20.889], [6.36, 1.134, 21.264], [2.341, 1.174, 21.237], [0.346, 6.669, 21.313], [4.347, 6.652, 21.328]]}}, {"contact_face": "(10-11)", "contact_strains_percent": [2.7, -3.5], "area_angstrom2": 91.0, "formula": "As53Ga87Y24", "electron_barrier_eV": 0.42, "hole_barrier_eV": 0.8, "interface_energy_J_per_m2": 0.57, "k_mesh": [6, 2, 1], "largest_force_eV_per_angstrom": 0.042, "relaxation_settled": true, "thickest_mixed_layer_angstrom": 1.3, "contact_atoms": 63, "contact_atoms_over_3.6_angstrom_from_the_semiconductors": 38, "structure_from_the_learned_potential": {"lattice_angstrom": [[0.0, 5.671, 0.0], [-16.039, 0.0, 0.0], [1.601, 0.64, 40.184]], "species": ["Ga", "Ga", "Ga", "Ga", "Y", "Y", "Y", "Y", "Ga", "Ga", "Ga", "Ga", "Ga", "As", "Ga", "Ga", "As", "Y", "Y", "Y", "Ga", "Y", "Ga", "Ga", "Ga", "As", "As", "As", "As", "Ga", "As", "As", "As", "Ga", "Ga", "Ga", "Ga", "As", "Ga", "Ga", "Ga", "Ga", "As", "As", "As", "As", "Ga", "As", "Ga", "As", "Ga", "As", "Ga", "As", "Ga", "As", "Ga", "As", "Ga", "As", "Ga", "As", "Ga", "As", "Ga", "As", "Ga", "As", "Ga", "As", "Ga", "As", "Ga", "As", "Ga", "As", "Ga", "As", "Ga", "As", "Ga", "As", "Ga", "As", "Ga", "As", "Ga", "As", "Ga", "As", "Ga", "As", "Ga", "As", "Ga", "As", "Ga", "As", "Ga", "As", "Ga", "As", "As", "As", "As", "As", "Ga", "Ga", "Ga", "Ga", "Ga", "Ga", "Ga", "Ga", "As", "As", "As", "As", "Y", "As", "As", "As", "Y", "Ga", "Y", "Ga", "Ga", "Y", "Ga", "Ga", "Ga", "Y", "Ga", "Y", "Y", "Y", "Ga", "Ga", "Ga", "Ga", "Ga", "Ga", "Ga", "Ga", "Y", "Y", "Y", "Y", "Ga", "Ga", "Ga", "Ga", "Ga", "Ga", "Ga", "Ga", "Y", "Y", "Y", "Y", "Ga", "Ga", "Ga", "Ga"], "cartesian_positions_angstrom": [[-13.805, 3.213, -17.554], [-1.908, 1.708, -17.459], [-9.821, 4.456, -17.455], [-5.823, 5.827, -17.366], [-0.636, 4.715, -17.054], [-4.781, 3.081, -16.981], [-8.777, 1.68, -16.922], [-12.729, 0.504, -16.854], [-15.66, 1.945, -16.662], [-3.448, 5.648, -16.385], [-11.704, 3.432, -16.264], [-7.613, 4.49, -16.223], [-1.786, 3.089, -14.91], [-15.129, 0.492, -14.817], [-7.063, 2.498, -14.712], [-10.774, 1.856, -14.604], [-3.865, 1.755, -14.63], [-14.115, 3.508, -14.424], [-10.007, 4.8, -14.272], [-5.943, 5.602, -14.008], [-12.853, 0.839, -13.527], [-1.783, 5.714, -13.525], [-6.119, 2.782, -12.3], [-10.056, 2.716, -12.224], [-1.881, 2.779, -12.178], [-3.99, 4.248, -12.169], [-8.063, 4.421, -12.143], [-12.133, 4.469, -12.096], [-15.858, 4.144, -11.97], [-13.839, 2.571, -11.783], [-6.019, 1.434, -10.162], [-2.0, 1.326, -10.127], [-10.041, 1.467, -10.081], [-4.043, 5.603, -10.114], [-8.035, 5.695, -10.052], [-15.982, 5.613, -10.002], [-12.014, 5.686, -9.952], [-14.008, 1.376, -9.762], [-2.027, 2.796, -8.059], [-6.009, 2.824, -8.062], [-9.992, 2.842, -8.016], [-14.039, 2.917, -7.902], [-4.013, 4.251, -8.059], [-8.006, 4.272, -8.047], [-0.035, 4.238, -7.996], [-11.992, 4.241, -7.999], [-12.029, 0.0, -6.015], [-14.034, 1.418, -6.015], [-8.019, 0.0, -6.015], [-10.024, 1.418, -6.015], [-4.01, 0.0, -6.015], [-6.015, 1.418, -6.015], [0.0, 0.0, -6.015], [-2.005, 1.418, -6.015], [-10.024, 2.835, -4.01], [-12.029, 4.253, -4.01], [-6.015, 2.835, -4.01], [-8.019, 4.253, -4.01], [-2.005, 2.835, -4.01], [-4.01, 4.253, -4.01], [-14.034, 2.835, -4.01], [0.0, 4.253, -4.01], [-8.019, 0.0, -2.005], [-10.024, 1.418, -2.005], [-4.01, 0.0, -2.005], [-6.015, 1.418, -2.005], [0.0, 0.0, -2.005], [-2.005, 1.418, -2.005], [-12.029, 0.0, -2.005], [-14.034, 1.418, -2.005], [-6.015, 2.835, 0.0], [-8.019, 4.253, 0.0], [-2.005, 2.835, 0.0], [-4.01, 4.253, 0.0], [-14.034, 2.835, 0.0], [0.0, 4.253, 0.0], [-10.024, 2.835, 0.0], [-12.029, 4.253, 0.0], [-4.01, 0.0, 2.005], [-6.015, 1.418, 2.005], [0.0, 0.0, 2.005], [-2.005, 1.418, 2.005], [-12.029, 0.0, 2.005], [-14.034, 1.418, 2.005], [-8.019, 0.0, 2.005], [-10.024, 1.418, 2.005], [-2.005, 2.835, 4.01], [-4.01, 4.253, 4.01], [-14.034, 2.835, 4.01], [0.0, 4.253, 4.01], [-10.024, 2.835, 4.01], [-12.029, 4.253, 4.01], [-6.015, 2.835, 4.01], [-8.019, 4.253, 4.01], [0.0, 0.0, 6.015], [-2.005, 1.418, 6.015], [-12.029, 0.0, 6.015], [-14.034, 1.418, 6.015], [-8.019, 0.0, 6.015], [-10.024, 1.418, 6.015], [-4.01, 0.0, 6.015], [-6.015, 1.418, 6.015], [-16.046, 4.289, 8.03], [-8.042, 4.205, 8.021], [-3.988, 4.297, 8.049], [-12.029, 4.197, 8.037], [-1.986, 2.911, 7.914], [-6.002, 2.866, 7.99], [-14.073, 2.838, 8.013], [-10.034, 2.758, 8.084], [-3.912, 5.899, 9.946], [-7.922, 5.568, 10.031], [-12.173, 5.576, 10.035], [-0.192, 5.627, 10.112], [-1.895, 1.727, 9.99], [-5.968, 1.527, 10.002], [-14.152, 1.363, 10.03], [-10.021, 1.344, 10.2], [-15.474, 3.175, 11.9], [-7.691, 4.129, 12.177], [-12.835, 4.263, 12.187], [-3.788, 5.267, 12.315], [-2.993, 2.499, 12.55], [-1.205, 5.615, 12.584], [-10.311, 5.499, 12.593], [-9.673, 2.695, 12.644], [-14.291, 0.609, 12.61], [-6.587, 1.207, 12.69], [-0.922, 3.97, 14.488], [-5.026, 2.803, 14.698], [-8.893, 1.427, 14.748], [-11.747, 2.766, 14.857], [-12.932, 5.762, 14.732], [-15.892, 1.144, 15.065], [-3.798, 5.469, 15.188], [-7.722, 4.129, 15.19], [-14.632, 3.988, 15.346], [-10.56, 5.454, 15.53], [-2.706, 2.623, 15.598], [-6.577, 1.184, 15.666], [-2.026, 1.165, 17.416], [-14.018, 2.518, 17.211], [-6.06, 5.447, 17.56], [-10.052, 4.028, 17.431], [-4.876, 2.577, 17.864], [-0.859, 3.99, 17.734], [-8.892, 1.141, 17.833], [-12.919, 5.323, 17.778], [-3.745, 5.391, 18.346], [-15.764, 1.154, 18.226], [-7.766, 3.93, 18.339], [-11.773, 2.529, 18.211], [-3.129, 3.833, 20.08], [-15.15, 5.315, 20.006], [-7.112, 2.339, 20.045], [-11.091, 0.982, 19.951], [-6.016, 5.206, 20.651], [-1.992, 1.036, 20.602], [-10.004, 3.861, 20.571], [-14.0, 2.527, 20.424], [-4.88, 2.394, 21.069], [-0.848, 3.898, 20.951], [-8.916, 1.091, 21.095], [-12.897, 5.466, 20.998]]}, "structure_relaxed_in_r2scan": {"lattice_angstrom": [[0.0, 5.671, 0.0], [-16.039, 0.0, 0.0], [1.599, 0.646, 40.173]], "species": ["Ga", "Ga", "Ga", "Ga", "Y", "Y", "Y", "Y", "Ga", "Ga", "Ga", "Ga", "Ga", "As", "Ga", "Ga", "As", "Y", "Y", "Y", "Ga", "Y", "Ga", "Ga", "Ga", "As", "As", "As", "As", "Ga", "As", "As", "As", "Ga", "Ga", "Ga", "Ga", "As", "Ga", "Ga", "Ga", "Ga", "As", "As", "As", "As", "Ga", "As", "Ga", "As", "Ga", "As", "Ga", "As", "Ga", "As", "Ga", "As", "Ga", "As", "Ga", "As", "Ga", "As", "Ga", "As", "Ga", "As", "Ga", "As", "Ga", "As", "Ga", "As", "Ga", "As", "Ga", "As", "Ga", "As", "Ga", "As", "Ga", "As", "Ga", "As", "Ga", "As", "Ga", "As", "Ga", "As", "Ga", "As", "Ga", "As", "Ga", "As", "Ga", "As", "Ga", "As", "As", "As", "As", "As", "Ga", "Ga", "Ga", "Ga", "Ga", "Ga", "Ga", "Ga", "As", "As", "As", "As", "Y", "As", "As", "As", "Y", "Ga", "Y", "Ga", "Ga", "Y", "Ga", "Ga", "Ga", "Y", "Ga", "Y", "Y", "Y", "Ga", "Ga", "Ga", "Ga", "Ga", "Ga", "Ga", "Ga", "Y", "Y", "Y", "Y", "Ga", "Ga", "Ga", "Ga", "Ga", "Ga", "Ga", "Ga", "Y", "Y", "Y", "Y", "Ga", "Ga", "Ga", "Ga"], "cartesian_positions_angstrom": [[-13.803, 3.272, -17.499], [-1.895, 1.776, -17.44], [-9.815, 4.484, -17.431], [-5.812, 5.848, -17.372], [-0.584, 4.716, -17.095], [-4.742, 3.099, -16.974], [-8.759, 1.702, -16.911], [-12.731, 0.492, -16.884], [-15.568, 1.852, -16.756], [-3.41, 5.697, -16.377], [-11.682, 3.419, -16.256], [-7.554, 4.493, -16.271], [-1.952, 3.175, -15.135], [-15.141, 0.52, -14.8], [-7.012, 2.507, -14.724], [-10.77, 1.833, -14.608], [-3.912, 1.758, -14.602], [-14.174, 3.496, -14.446], [-9.936, 4.8, -14.282], [-5.932, 5.593, -13.993], [-12.844, 0.827, -13.536], [-1.773, 5.714, -13.515], [-6.098, 2.773, -12.266], [-10.11, 2.724, -12.215], [-1.884, 2.738, -12.18], [-3.975, 4.24, -12.146], [-8.053, 4.381, -12.119], [-12.16, 4.502, -12.101], [-15.88, 4.13, -11.966], [-13.838, 2.584, -11.786], [-6.029, 1.429, -10.143], [-2.013, 1.354, -10.079], [-10.054, 1.482, -10.071], [-4.034, 5.604, -10.11], [-8.057, 5.694, -10.067], [-16.018, 5.608, -10.012], [-12.025, 5.694, -9.949], [-14.03, 1.366, -9.772], [-2.027, 2.794, -8.052], [-6.014, 2.822, -8.07], [-9.996, 2.848, -8.019], [-14.045, 2.908, -7.923], [-4.018, 4.249, -8.046], [-8.011, 4.28, -8.043], [-0.038, 4.239, -7.99], [-11.999, 4.243, -7.993], [-12.029, 0.0, -6.015], [-14.034, 1.418, -6.015], [-8.019, 0.0, -6.015], [-10.024, 1.418, -6.015], [-4.01, 0.0, -6.015], [-6.015, 1.418, -6.015], [0.0, 0.0, -6.015], [-2.005, 1.418, -6.015], [-10.024, 2.835, -4.01], [-12.029, 4.253, -4.01], [-6.015, 2.835, -4.01], [-8.019, 4.253, -4.01], [-2.005, 2.835, -4.01], [-4.01, 4.253, -4.01], [-14.034, 2.835, -4.01], [0.0, 4.253, -4.01], [-8.019, 0.0, -2.005], [-10.024, 1.418, -2.005], [-4.01, 0.0, -2.005], [-6.015, 1.418, -2.005], [0.0, 0.0, -2.005], [-2.005, 1.418, -2.005], [-12.029, 0.0, -2.005], [-14.034, 1.418, -2.005], [-6.015, 2.835, 0.0], [-8.019, 4.253, 0.0], [-2.005, 2.835, 0.0], [-4.01, 4.253, 0.0], [-14.034, 2.835, 0.0], [0.0, 4.253, 0.0], [-10.024, 2.835, 0.0], [-12.029, 4.253, 0.0], [-4.01, 0.0, 2.005], [-6.015, 1.418, 2.005], [0.0, 0.0, 2.005], [-2.005, 1.418, 2.005], [-12.029, 0.0, 2.005], [-14.034, 1.418, 2.005], [-8.019, 0.0, 2.005], [-10.024, 1.418, 2.005], [-2.005, 2.835, 4.01], [-4.01, 4.253, 4.01], [-14.034, 2.835, 4.01], [0.0, 4.253, 4.01], [-10.024, 2.835, 4.01], [-12.029, 4.253, 4.01], [-6.015, 2.835, 4.01], [-8.019, 4.253, 4.01], [0.0, 0.0, 6.015], [-2.005, 1.418, 6.015], [-12.029, 0.0, 6.015], [-14.034, 1.418, 6.015], [-8.019, 0.0, 6.015], [-10.024, 1.418, 6.015], [-4.01, 0.0, 6.015], [-6.015, 1.418, 6.015], [-16.054, 4.304, 8.028], [-8.06, 4.218, 8.01], [-4.005, 4.292, 8.029], [-12.05, 4.206, 8.032], [-1.991, 2.92, 7.915], [-6.026, 2.878, 7.976], [-14.09, 2.836, 8.031], [-10.048, 2.77, 8.086], [-3.958, 5.904, 9.908], [-7.966, 5.577, 10.023], [-12.201, 5.589, 10.039], [-0.245, 5.626, 10.152], [-1.951, 1.717, 9.978], [-6.016, 1.514, 9.954], [-14.182, 1.363, 10.051], [-10.05, 1.363, 10.209], [-15.478, 3.174, 11.916], [-7.653, 4.125, 12.137], [-12.85, 4.246, 12.165], [-3.842, 5.304, 12.29], [-2.958, 2.577, 12.585], [-1.282, 5.669, 12.657], [-10.314, 5.442, 12.56], [-9.585, 2.655, 12.722], [-14.164, 0.681, 12.671], [-6.527, 1.179, 12.676], [-0.908, 3.925, 14.447], [-4.989, 2.724, 14.724], [-8.845, 1.344, 14.732], [-11.699, 2.706, 14.931], [-12.852, 5.665, 14.689], [-15.864, 1.135, 15.075], [-3.776, 5.429, 15.176], [-7.679, 4.065, 15.189], [-14.643, 4.031, 15.406], [-10.521, 5.431, 15.51], [-2.679, 2.612, 15.607], [-6.558, 1.14, 15.666], [-1.99, 1.124, 17.372], [-13.969, 2.476, 17.149], [-6.028, 5.411, 17.534], [-10.007, 4.018, 17.409], [-4.871, 2.546, 17.88], [-0.84, 3.991, 17.705], [-8.857, 1.132, 17.835], [-12.869, 5.348, 17.77], [-3.702, 5.342, 18.289], [-15.735, 1.174, 18.226], [-7.732, 3.913, 18.313], [-11.733, 2.561, 18.203], [-3.147, 3.912, 20.149], [-15.146, 5.353, 20.018], [-7.12, 2.41, 20.097], [-11.086, 1.046, 19.976], [-6.004, 5.238, 20.619], [-1.984, 1.052, 20.557], [-9.973, 3.895, 20.556], [-13.973, 2.527, 20.406], [-4.831, 2.358, 21.004], [-0.794, 3.827, 20.825], [-8.894, 1.097, 21.089], [-12.86, 5.422, 20.944]]}}, {"contact_face": "(11-21)", "contact_strains_percent": [6.0, -4.0], "area_angstrom2": 68.2, "formula": "As39Ga59Y15", "electron_barrier_eV": 0.44, "hole_barrier_eV": 0.79, "interface_energy_J_per_m2": 0.5, "rough_electron_barriers_at_the_semiconductors_upper_and_lower_faces_from_the_field_in_its_middle_eV": [0.05, 0.83], "k_mesh": [4, 4, 1], "largest_force_eV_per_angstrom": 0.075, "relaxation_settled": true, "thickest_mixed_layer_angstrom": 1.2, "contact_atoms": 39, "contact_atoms_over_3.6_angstrom_from_the_semiconductors": 23, "structure_from_the_learned_potential": {"lattice_angstrom": [[4.01, 5.671, 0.0], [-8.019, 5.671, 0.0], [-1.527, 2.367, 37.102]], "species": ["Ga", "Ga", "Ga", "Ga", "Y", "Y", "Ga", "Ga", "Ga", "Ga", "Y", "Y", "As", "As", "Ga", "As", "As", "As", "Ga", "As", "Ga", "Ga", "Ga", "Ga", "Ga", "As", "As", "As", "Ga", "As", "Ga", "As", "Ga", "As", "Ga", "As", "Ga", "As", "Ga", "As", "Ga", "As", "Ga", "As", "Ga", "As", "Ga", "As", "Ga", "As", "Ga", "As", "Ga", "As", "Ga", "As", "Ga", "As", "Ga", "As", "Ga", "As", "Ga", "As", "Ga", "As", "Ga", "As", "Ga", "As", "As", "As", "Ga", "Ga", "As", "Ga", "Ga", "Ga", "As", "Ga", "As", "As", "Y", "As", "Ga", "As", "As", "Y", "Y", "Ga", "Ga", "Ga", "Ga", "Y", "Y", "Ga", "Ga", "Ga", "Ga", "Y", "Y", "Ga", "Ga", "Ga", "Ga", "Y", "Y", "Ga", "Ga", "Ga", "Ga", "Y", "Y"], "cartesian_positions_angstrom": [[0.913, 2.252, -15.742], [-2.306, 5.914, -15.614], [3.426, 6.103, -15.662], [-0.92, 7.91, -15.606], [-5.403, 5.205, -14.896], [0.62, 5.303, -14.826], [-4.24, 10.046, -14.08], [-5.506, 7.928, -13.997], [-2.041, 4.3, -13.645], [0.443, 7.984, -13.409], [-2.654, 7.603, -12.959], [-0.543, 1.665, -12.802], [-4.171, 4.696, -12.364], [0.051, 4.474, -12.131], [-5.944, 8.704, -11.716], [-3.856, 10.012, -11.708], [1.981, 7.21, -10.191], [-2.001, 7.125, -10.158], [-3.949, 5.628, -10.031], [-6.002, 7.095, -9.885], [-0.006, 5.733, -10.01], [3.933, 5.831, -9.758], [-1.995, 8.444, -8.087], [-1.99, 2.812, -8.08], [-6.027, 8.558, -7.949], [-4.014, 4.212, -8.037], [-0.007, 4.272, -8.029], [-3.99, 9.892, -7.958], [-4.01, 5.671, -6.015], [-2.005, 7.088, -6.015], [0.0, 0.0, -6.015], [-6.015, 7.088, -6.015], [0.0, 5.671, -6.015], [-2.005, 1.418, -6.015], [-2.005, 8.506, -4.01], [-4.01, 4.253, -4.01], [2.005, 2.835, -4.01], [-4.01, 9.924, -4.01], [-2.005, 2.835, -4.01], [0.0, 4.253, -4.01], [-4.01, 5.671, -2.005], [-2.005, 7.088, -2.005], [0.0, 0.0, -2.005], [-6.015, 7.088, -2.005], [0.0, 5.671, -2.005], [-2.005, 1.418, -2.005], [-2.005, 8.506, 0.0], [-4.01, 4.253, 0.0], [2.005, 2.835, 0.0], [-4.01, 9.924, 0.0], [-2.005, 2.835, 0.0], [0.0, 4.253, 0.0], [-4.01, 5.671, 2.005], [-2.005, 7.088, 2.005], [0.0, 0.0, 2.005], [-6.015, 7.088, 2.005], [0.0, 5.671, 2.005], [-2.005, 1.418, 2.005], [-2.005, 8.506, 4.01], [-4.01, 4.253, 4.01], [2.005, 2.835, 4.01], [-4.01, 9.924, 4.01], [-2.005, 2.835, 4.01], [0.0, 4.253, 4.01], [-4.01, 5.671, 6.015], [-2.005, 7.088, 6.015], [0.0, 0.0, 6.015], [-6.015, 7.088, 6.015], [0.0, 5.671, 6.015], [-2.005, 1.418, 6.015], [-4.089, 4.212, 7.959], [0.011, 4.208, 7.991], [-2.055, 2.888, 7.939], [-5.988, 8.516, 8.024], [-3.975, 9.964, 8.176], [-2.015, 8.407, 8.059], [-4.134, 5.593, 9.932], [0.064, 5.577, 9.977], [1.9, 7.223, 9.959], [-0.005, 0.339, 10.106], [-2.002, 6.839, 10.041], [-5.909, 7.311, 10.174], [-3.51, 8.769, 11.27], [-4.63, 4.078, 11.802], [-2.344, 2.963, 11.97], [-0.245, 4.26, 12.077], [3.564, 5.372, 12.484], [-0.847, 7.221, 13.094], [-6.712, 7.581, 13.145], [-3.731, 7.066, 13.736], [2.108, 6.964, 13.842], [-5.142, 5.066, 14.014], [0.674, 5.013, 14.247], [-2.068, 4.17, 14.954], [-3.953, 9.796, 15.028], [-0.812, 8.973, 15.693], [1.236, 3.278, 15.789], [-2.479, 7.234, 15.834], [-0.5, 1.622, 15.858], [0.759, 6.427, 16.802], [-5.242, 6.401, 16.721], [-5.632, 9.511, 17.81], [-3.682, 3.873, 17.749], [-4.078, 11.312, 17.599], [-2.094, 5.628, 17.596], [-2.458, 8.729, 18.61], [-0.469, 3.041, 18.615], [-0.866, 6.147, 19.563], [-6.829, 6.094, 19.582], [0.708, 7.907, 19.46], [-5.254, 7.889, 19.553], [2.334, 5.296, 20.481], [-3.679, 5.343, 20.488]]}, "structure_relaxed_in_r2scan": {"lattice_angstrom": [[4.01, 5.671, 0.0], [-8.019, 5.671, 0.0], [-1.502, 2.311, 37.147]], "species": ["Ga", "Ga", "Ga", "Ga", "Y", "Y", "Ga", "Ga", "Ga", "Ga", "Y", "Y", "As", "As", "Ga", "As", "As", "As", "Ga", "As", "Ga", "Ga", "Ga", "Ga", "Ga", "As", "As", "As", "Ga", "As", "Ga", "As", "Ga", "As", "Ga", "As", "Ga", "As", "Ga", "As", "Ga", "As", "Ga", "As", "Ga", "As", "Ga", "As", "Ga", "As", "Ga", "As", "Ga", "As", "Ga", "As", "Ga", "As", "Ga", "As", "Ga", "As", "Ga", "As", "Ga", "As", "Ga", "As", "Ga", "As", "As", "As", "Ga", "Ga", "As", "Ga", "Ga", "Ga", "As", "Ga", "As", "As", "Y", "As", "Ga", "As", "As", "Y", "Y", "Ga", "Ga", "Ga", "Ga", "Y", "Y", "Ga", "Ga", "Ga", "Ga", "Y", "Y", "Ga", "Ga", "Ga", "Ga", "Y", "Y", "Ga", "Ga", "Ga", "Ga", "Y", "Y"], "cartesian_positions_angstrom": [[0.916, 2.272, -15.767], [-2.303, 5.965, -15.639], [3.483, 6.093, -15.673], [-0.954, 7.974, -15.632], [-5.341, 5.239, -14.896], [0.646, 5.288, -14.843], [-4.154, 10.074, -14.044], [-5.471, 7.983, -14.035], [-2.056, 4.346, -13.67], [0.464, 7.997, -13.473], [-2.601, 7.618, -12.936], [-0.562, 1.676, -12.79], [-4.196, 4.661, -12.352], [0.04, 4.501, -12.151], [-5.977, 8.668, -11.729], [-3.917, 9.949, -11.64], [1.981, 7.219, -10.17], [-2.01, 7.126, -10.133], [-3.95, 5.622, -10.03], [-6.016, 7.059, -9.888], [-0.006, 5.743, -10.013], [3.918, 5.818, -9.746], [-2.003, 8.45, -8.079], [-1.995, 2.82, -8.072], [-6.034, 8.541, -7.967], [-4.019, 4.216, -8.02], [-0.008, 4.272, -8.028], [-4.001, 9.884, -7.946], [-4.01, 5.671, -6.015], [-2.005, 7.088, -6.015], [0.0, 0.0, -6.015], [-6.015, 7.088, -6.015], [0.0, 5.671, -6.015], [-2.005, 1.418, -6.015], [-2.005, 8.506, -4.01], [-4.01, 4.253, -4.01], [2.005, 2.835, -4.01], [-4.01, 9.924, -4.01], [-2.005, 2.835, -4.01], [0.0, 4.253, -4.01], [-4.01, 5.671, -2.005], [-2.005, 7.088, -2.005], [0.0, 0.0, -2.005], [-6.015, 7.088, -2.005], [0.0, 5.671, -2.005], [-2.005, 1.418, -2.005], [-2.005, 8.506, 0.0], [-4.01, 4.253, 0.0], [2.005, 2.835, 0.0], [-4.01, 9.924, 0.0], [-2.005, 2.835, 0.0], [0.0, 4.253, 0.0], [-4.01, 5.671, 2.005], [-2.005, 7.088, 2.005], [0.0, 0.0, 2.005], [-6.015, 7.088, 2.005], [0.0, 5.671, 2.005], [-2.005, 1.418, 2.005], [-2.005, 8.506, 4.01], [-4.01, 4.253, 4.01], [2.005, 2.835, 4.01], [-4.01, 9.924, 4.01], [-2.005, 2.835, 4.01], [0.0, 4.253, 4.01], [-4.01, 5.671, 6.015], [-2.005, 7.088, 6.015], [0.0, 0.0, 6.015], [-6.015, 7.088, 6.015], [0.0, 5.671, 6.015], [-2.005, 1.418, 6.015], [-4.091, 4.218, 7.95], [0.011, 4.207, 7.981], [-2.058, 2.885, 7.948], [-5.982, 8.513, 8.028], [-3.984, 9.975, 8.143], [-2.031, 8.412, 8.068], [-4.131, 5.599, 9.935], [0.064, 5.571, 9.979], [1.91, 7.207, 9.948], [-0.009, 0.303, 10.104], [-1.996, 6.843, 10.022], [-5.938, 7.297, 10.157], [-3.561, 8.71, 11.259], [-4.67, 4.032, 11.725], [-2.364, 2.939, 11.961], [-0.292, 4.306, 12.079], [3.637, 5.371, 12.483], [-0.883, 7.225, 13.103], [-6.741, 7.648, 13.145], [-3.785, 7.125, 13.757], [2.149, 6.954, 13.829], [-5.109, 5.041, 13.947], [0.661, 5.056, 14.247], [-2.039, 4.147, 15.014], [-3.979, 9.814, 15.059], [-0.825, 9.017, 15.732], [1.195, 3.332, 15.823], [-2.46, 7.268, 15.844], [-0.474, 1.615, 15.85], [0.733, 6.436, 16.813], [-5.238, 6.415, 16.672], [-5.602, 9.521, 17.822], [-3.633, 3.851, 17.776], [-4.11, 11.366, 17.649], [-2.133, 5.674, 17.634], [-2.418, 8.719, 18.622], [-0.476, 3.053, 18.614], [-0.81, 6.105, 19.56], [-6.734, 6.057, 19.558], [0.712, 7.907, 19.514], [-5.231, 7.891, 19.558], [2.404, 5.289, 20.539], [-3.625, 5.306, 20.533]]}}, {"contact_face": "(10-10)", "contact_strains_percent": [2.4, -3.6], "area_angstrom2": 68.2, "formula": "As43Ga65Y16", "electron_barrier_eV": 0.6, "hole_barrier_eV": 0.62, "interface_energy_J_per_m2": 0.63, "rough_electron_barriers_at_the_semiconductors_upper_and_lower_faces_from_the_field_in_its_middle_eV": [0.48, 0.73], "k_mesh": [6, 2, 1], "largest_force_eV_per_angstrom": 0.067, "relaxation_settled": true, "thickest_mixed_layer_angstrom": 2.7, "contact_atoms": 43, "contact_atoms_over_3.6_angstrom_from_the_semiconductors": 25, "structure_from_the_learned_potential": {"lattice_angstrom": [[0.0, 5.671, 0.0], [-12.029, 0.0, 0.0], [-5.523, -0.042, 40.728]], "species": ["Ga", "Ga", "Ga", "Ga", "Y", "Y", "Y", "Y", "Ga", "Ga", "Ga", "As", "As", "As", "Ga", "Ga", "As", "Ga", "Ga", "Ga", "As", "As", "As", "As", "As", "Ga", "Ga", "Ga", "Ga", "Ga", "Ga", "As", "As", "As", "Ga", "As", "Ga", "As", "Ga", "As", "Ga", "As", "Ga", "As", "Ga", "As", "Ga", "As", "Ga", "As", "Ga", "As", "Ga", "As", "Ga", "As", "Ga", "As", "Ga", "As", "Ga", "As", "Ga", "As", "Ga", "As", "Ga", "As", "Ga", "As", "Ga", "As", "Ga", "As", "Ga", "As", "As", "As", "As", "Ga", "Ga", "Ga", "Ga", "Ga", "Ga", "As", "As", "As", "As", "Y", "As", "As", "Y", "Y", "Y", "Ga", "Ga", "Ga", "Ga", "As", "Ga", "Ga", "Ga", "Ga", "Y", "Y", "Y", "Y", "Ga", "Ga", "Ga", "Ga", "Ga", "Ga", "Ga", "Ga", "Y", "Y", "Y", "Y", "Ga", "Ga", "Ga", "Ga"], "cartesian_positions_angstrom": [[-5.036, 3.274, -17.817], [-11.19, 3.217, -17.812], [-2.071, 0.401, -17.594], [-8.065, 0.439, -17.598], [-11.064, 0.465, -16.73], [-5.11, 0.489, -16.71], [-2.065, 3.245, -16.644], [-8.047, 3.242, -16.6], [-10.851, 3.613, -15.396], [-5.225, 3.616, -15.373], [-8.003, 5.6, -14.688], [-2.004, 1.395, -14.255], [-10.066, 1.597, -14.16], [-5.957, 1.595, -14.109], [-3.976, 5.504, -13.979], [-0.044, 5.5, -13.982], [-8.013, 4.389, -12.22], [-1.999, 2.723, -12.102], [-9.957, 2.897, -12.014], [-6.07, 2.902, -11.987], [-3.988, 4.216, -11.937], [-0.007, 4.215, -11.943], [-10.006, 1.413, -10.051], [-6.028, 1.41, -10.036], [-2.0, 1.418, -10.021], [-8.018, 5.639, -10.094], [-3.998, 5.686, -9.978], [-0.002, 5.684, -9.982], [-10.006, 2.824, -8.028], [-6.03, 2.827, -8.022], [-2.002, 2.846, -8.016], [-8.019, 4.261, -8.046], [-4.019, 4.244, -8.003], [-12.014, 4.244, -8.004], [0.0, 0.0, -6.015], [-2.005, 1.418, -6.015], [-8.019, 0.0, -6.015], [-10.024, 1.418, -6.015], [-4.01, 0.0, -6.015], [-6.015, 1.418, -6.015], [-10.024, 2.835, -4.01], [0.0, 4.253, -4.01], [-6.015, 2.835, -4.01], [-8.019, 4.253, -4.01], [-2.005, 2.835, -4.01], [-4.01, 4.253, -4.01], [-8.019, 0.0, -2.005], [-10.024, 1.418, -2.005], [-4.01, 0.0, -2.005], [-6.015, 1.418, -2.005], [0.0, 0.0, -2.005], [-2.005, 1.418, -2.005], [-6.015, 2.835, 0.0], [-8.019, 4.253, 0.0], [-2.005, 2.835, 0.0], [-4.01, 4.253, 0.0], [-10.024, 2.835, 0.0], [-12.029, 4.253, 0.0], [-4.01, 0.0, 2.005], [-6.015, 1.418, 2.005], [0.0, 0.0, 2.005], [-2.005, 1.418, 2.005], [-8.019, 0.0, 2.005], [-10.024, 1.418, 2.005], [-2.005, 2.835, 4.01], [-4.01, 4.253, 4.01], [-10.024, 2.835, 4.01], [-12.029, 4.253, 4.01], [-6.015, 2.835, 4.01], [-8.019, 4.253, 4.01], [0.0, 0.0, 6.015], [-2.005, 1.418, 6.015], [-8.019, 0.0, 6.015], [-10.024, 1.418, 6.015], [-4.01, 0.0, 6.015], [-6.015, 1.418, 6.015], [-8.055, 4.259, 7.967], [-0.012, 4.19, 8.014], [-3.983, 4.222, 8.025], [-6.036, 2.887, 7.987], [-10.025, 2.774, 8.092], [-2.003, 2.744, 8.069], [-7.969, 5.819, 9.832], [-11.915, 5.754, 9.857], [-4.151, 5.796, 9.898], [-6.011, 1.642, 10.058], [-9.994, 1.524, 10.241], [-1.993, 1.389, 10.214], [-7.357, 4.306, 11.668], [-2.602, 3.714, 11.867], [-11.827, 4.346, 12.102], [-5.114, 4.909, 12.299], [-11.843, 1.57, 12.891], [-6.306, 1.868, 13.005], [-9.315, 4.566, 13.555], [-3.036, 1.663, 14.015], [-9.22, 1.718, 14.286], [-0.254, 4.628, 14.544], [-6.313, 4.48, 14.493], [-2.88, 4.685, 14.626], [-1.145, 0.994, 15.607], [-4.665, 2.946, 15.559], [-7.581, 0.485, 15.644], [-10.766, 3.061, 15.71], [-10.539, 0.307, 16.918], [-7.685, 3.228, 16.861], [-4.464, 0.301, 16.869], [-1.671, 3.381, 17.039], [-7.575, 0.387, 18.068], [-4.627, 3.156, 18.038], [-1.531, 0.482, 18.049], [-10.643, 3.199, 18.131], [-9.089, 1.798, 19.297], [-6.097, 4.608, 19.266], [-3.076, 1.823, 19.323], [-0.045, 4.726, 19.327], [-0.074, 1.85, 20.573], [-9.084, 4.64, 20.526], [-6.083, 1.797, 20.511], [-3.085, 4.656, 20.495], [-8.986, 1.79, 21.713], [-6.126, 4.689, 21.689], [-3.015, 1.819, 21.749], [-0.125, 4.675, 21.739]]}, "structure_relaxed_in_r2scan": {"lattice_angstrom": [[0.0, 5.671, 0.0], [-12.029, 0.0, 0.0], [-5.531, -0.024, 40.729]], "species": ["Ga", "Ga", "Ga", "Ga", "Y", "Y", "Y", "Y", "Ga", "Ga", "Ga", "As", "As", "As", "Ga", "Ga", "As", "Ga", "Ga", "Ga", "As", "As", "As", "As", "As", "Ga", "Ga", "Ga", "Ga", "Ga", "Ga", "As", "As", "As", "Ga", "As", "Ga", "As", "Ga", "As", "Ga", "As", "Ga", "As", "Ga", "As", "Ga", "As", "Ga", "As", "Ga", "As", "Ga", "As", "Ga", "As", "Ga", "As", "Ga", "As", "Ga", "As", "Ga", "As", "Ga", "As", "Ga", "As", "Ga", "As", "Ga", "As", "Ga", "As", "Ga", "As", "As", "As", "As", "Ga", "Ga", "Ga", "Ga", "Ga", "Ga", "As", "As", "As", "As", "Y", "As", "As", "Y", "Y", "Y", "Ga", "Ga", "Ga", "Ga", "As", "Ga", "Ga", "Ga", "Ga", "Y", "Y", "Y", "Y", "Ga", "Ga", "Ga", "Ga", "Ga", "Ga", "Ga", "Ga", "Y", "Y", "Y", "Y", "Ga", "Ga", "Ga", "Ga"], "cartesian_positions_angstrom": [[-5.026, 3.281, -17.794], [-11.114, 3.248, -17.766], [-2.037, 0.417, -17.639], [-8.051, 0.426, -17.652], [-11.066, 0.461, -16.74], [-5.09, 0.458, -16.75], [-2.047, 3.242, -16.657], [-8.029, 3.206, -16.638], [-10.833, 3.616, -15.322], [-5.272, 3.617, -15.326], [-8.041, 5.549, -14.716], [-2.015, 1.393, -14.239], [-10.076, 1.587, -14.128], [-5.985, 1.579, -14.122], [-4.027, 5.527, -13.985], [-0.002, 5.534, -13.965], [-8.025, 4.389, -12.203], [-2.012, 2.719, -12.109], [-9.97, 2.903, -11.999], [-6.077, 2.902, -11.994], [-3.997, 4.222, -11.941], [-0.024, 4.22, -11.935], [-10.014, 1.418, -10.036], [-6.034, 1.416, -10.033], [-2.009, 1.425, -10.012], [-8.025, 5.65, -10.087], [-4.006, 5.686, -9.987], [-0.011, 5.688, -9.984], [-10.012, 2.831, -8.027], [-6.03, 2.832, -8.027], [-2.006, 2.85, -8.017], [-8.022, 4.263, -8.039], [-4.022, 4.25, -8.002], [-12.02, 4.25, -8.001], [0.0, 0.0, -6.015], [-2.005, 1.418, -6.015], [-8.019, 0.0, -6.015], [-10.024, 1.418, -6.015], [-4.01, 0.0, -6.015], [-6.015, 1.418, -6.015], [-10.024, 2.835, -4.01], [0.0, 4.253, -4.01], [-6.015, 2.835, -4.01], [-8.019, 4.253, -4.01], [-2.005, 2.835, -4.01], [-4.01, 4.253, -4.01], [-8.019, 0.0, -2.005], [-10.024, 1.418, -2.005], [-4.01, 0.0, -2.005], [-6.015, 1.418, -2.005], [0.0, 0.0, -2.005], [-2.005, 1.418, -2.005], [-6.015, 2.835, 0.0], [-8.019, 4.253, 0.0], [-2.005, 2.835, 0.0], [-4.01, 4.253, 0.0], [-10.024, 2.835, 0.0], [-12.029, 4.253, 0.0], [-4.01, 0.0, 2.005], [-6.015, 1.418, 2.005], [0.0, 0.0, 2.005], [-2.005, 1.418, 2.005], [-8.019, 0.0, 2.005], [-10.024, 1.418, 2.005], [-2.005, 2.835, 4.01], [-4.01, 4.253, 4.01], [-10.024, 2.835, 4.01], [-12.029, 4.253, 4.01], [-6.015, 2.835, 4.01], [-8.019, 4.253, 4.01], [0.0, 0.0, 6.015], [-2.005, 1.418, 6.015], [-8.019, 0.0, 6.015], [-10.024, 1.418, 6.015], [-4.01, 0.0, 6.015], [-6.015, 1.418, 6.015], [-8.074, 4.268, 7.963], [-0.022, 4.2, 8.015], [-3.993, 4.24, 8.034], [-6.05, 2.904, 7.983], [-10.041, 2.779, 8.092], [-2.018, 2.756, 8.072], [-8.0, 5.837, 9.835], [-11.925, 5.75, 9.879], [-4.181, 5.816, 9.926], [-6.048, 1.651, 10.041], [-10.017, 1.54, 10.231], [-1.997, 1.393, 10.204], [-7.33, 4.318, 11.643], [-2.563, 3.728, 11.848], [-11.785, 4.367, 12.076], [-5.099, 4.891, 12.277], [-11.816, 1.602, 12.945], [-6.336, 1.824, 12.989], [-9.268, 4.553, 13.538], [-3.008, 1.719, 14.047], [-9.164, 1.724, 14.318], [-0.183, 4.645, 14.541], [-6.338, 4.455, 14.503], [-2.837, 4.652, 14.581], [-1.165, 0.943, 15.619], [-4.629, 3.007, 15.556], [-7.55, 0.463, 15.664], [-10.825, 2.994, 15.673], [-10.52, 0.295, 16.935], [-7.639, 3.217, 16.918], [-4.462, 0.32, 16.814], [-1.641, 3.355, 17.044], [-7.586, 0.339, 18.096], [-4.614, 3.168, 18.028], [-1.54, 0.449, 18.068], [-10.612, 3.208, 18.105], [-9.074, 1.803, 19.289], [-5.995, 4.67, 19.275], [-3.072, 1.833, 19.305], [-0.064, 4.668, 19.315], [-0.058, 1.823, 20.539], [-9.071, 4.636, 20.523], [-6.074, 1.817, 20.485], [-3.064, 4.658, 20.533], [-9.04, 1.786, 21.723], [-6.122, 4.661, 21.704], [-3.048, 1.814, 21.738], [-0.135, 4.639, 21.729]]}}], "notes_on_the_results": {"notes": ["at electron barriers under 0.23 eV the Fermi level is inside r²SCAN's own conduction band, whose electrons may hold the barrier up", "in 2 of its 4 cells the two crystals have mixed, so the interface isn't abrupt: the barrier there is that of the mixed layer found, and not of the contact's own crystal and face, and the interface energy includes the heat of that reaction, as far as this thin cell and short search let it go", "the search could add or remove atoms at the chemical potentials given, as if from a reservoir, and the interface energy includes what that gained; had the two crystals been their only source, with pure elements left over, the same cells would give 1.08 J/m², or less if those elements reacted in turn", "the calculated gap is 0.2 to 0.4 eV narrower than the measured one"]}, "run_times": ["structure search with the learned potential PET-MAD, 5 runs (113 to 164 atoms): 488 to 818 s each on 16 vCPUs (AMD EPYC, Intel Xeon).", "r²SCAN relaxation in our DFT code, 4 runs (113 to 164 atoms): 152 to 1,120 s each on 16 vCPUs (Intel Xeon).", "r²SCAN single point in our DFT code (161 atoms): 378 s on 60 vCPUs (Intel Xeon).", "r²SCAN single point in our DFT code (164 atoms): 204 s on 60 vCPUs (Intel Xeon).", "r²SCAN single point in our DFT code, 2 runs (113 to 124 atoms): 143 to 308 s each on 16 vCPUs (AMD EPYC, Intel Xeon)."]}